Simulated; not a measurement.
{"formula": "ZnGaPS", "space_group": "R3m", "property": "surface energy and band edges", "of": {"face": "(1 0 -1 1)", "terminations": ["S, with Ga at 0.41 Å beneath it as cut", "Zn, with P at 0.41 Å beneath it as cut"]}, "method": {"name": "r²SCAN on a slab", "program": "dft"}, "notes": ["The cut breaks 8.2 Zn–S (2.37 Å) and 4.1 Ga–P (2.34 Å) bonds per nm², for the two new faces together.", "The slab's two sides differ, so its energy and stress are their means, and any pair of numbers is in the order of the terminations.", "The slab is bare and stoichiometric. A learned potential (PET-OMat) chose its cut.", "The remaining notes are on the crystal's structure and ground state.", "The gap in r²SCAN is typically 20 to 30% too narrow, by our tests."], "caution": "Some of these results are doubtful; see the notes after them.", "structure": {"cell": {"a": 3.834, "c": 18.836}, "sites": [["Zn", "3a", 0, 0, 0], ["Ga", "3a", 0, 0, 0.4972], ["P", "3a", 0, 0, 0.1242], ["S", "3a", 0, 0, 0.6218]], "relaxed_in": "r²SCAN", "starting_structure": "a calculated one from the Materials Project", "slab": {"atoms": 28, "thickness_A": 22.9, "surface_cell": {"a": 3.83, "b": 6.66, "gamma": 106.7}}}, "values": {"mean_surface_energy_J_per_m2": null, "ionisation_energy_eV": null, "electron_affinity_eV": null}, "ground_state": {"method": "r²SCAN", "program": "dft", "energy_above_hull_meV_per_atom": 25, "magnetic_order": "none"}, "notes_on_the_results": {"notes": ["As cut, the slab has an electric field inside, from a polar cut or from charge that passes between its sides, and it wasn't relaxed. Another termination of this face needn't have one. Such a field tilts a slab's levels, and makes its energy depend on its thickness. So its figures are unreliable, and none is given as a value."], "on_the_method": {"known_error": "None applies, since it gives no value."}}, "run_times": {"this_property": ["The learned potential PET-OMat, first guess at the structure, which DFT may not use (4 atoms): 8 s on 4 vCPUs (Intel Xeon).", "The learned potential PET-OMat, screening and relaxations of candidate slabs, 5 runs (at most 128 atoms): from 33 s (1 face) to 2.8 min (12 faces) on 16 vCPUs (AMD EPYC), summing to 6.6 min.", "r²SCAN relaxation in a fixed cell, 2 runs (9 k-points, cell with vacuum): 16 s (28 atoms, 4 steps) and 22 s (40 atoms, 5 steps) on 16 vCPUs (AMD EPYC).", "r²SCAN single point, 7 runs: from 7 s (4 atoms, 180 k-points) to 60 s (4 atoms, 2,700 k-points) on 4 vCPUs (AMD EPYC), summing to 2.7 min.", "r²SCAN single point, 14 runs: from 18 s (36 atoms, 18 k-points, cell with vacuum) to 3.1 min (56 atoms, 64 k-points, cell with vacuum) on 16 vCPUs (AMD EPYC), summing to 13 min.", "r²SCAN single point, 3 runs (4 atoms): from 4 s (208 k-points) to 64 s (2,835 k-points) on 4 vCPUs, summing to 73 s.", "r²SCAN single point with band energies (40 atoms, 16 k-points, bands at 20 k-points, cell with vacuum): 42 s on 16 vCPUs (AMD EPYC).", "r²SCAN single point with band energies (4 atoms, 108 k-points, bands at 1 k-point): 4 s on 4 vCPUs (AMD EPYC).", "HSE06 single point, 2 runs: 5 s (4 atoms, 108 k-points) and 23 s (28 atoms, 4 k-points, cell with vacuum) on 16 vCPUs (AMD EPYC).", "Together these used 6.1 vCPU-hours.", "These runs were for 7 cuts of its faces together."]}}